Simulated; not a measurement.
{"material": "amorphous SiO₂/largely crystalline HfO₂ with an oxide layer of 75% Ti and 25% Yb", "family": "dipole layers between amorphous silica and largely crystalline hafnia", "design": {"dopant": "Ti", "codopant": "Yb", "share": 25}, "added_cations_1e14_per_cm2": {"Ti": 5.44, "Yb": 1.81}, "method": "Learned potentials made this structure. NEP89 quenched the two films, and PET-MAD relaxed them, and then, with every mass set to 25 u, melted the middle of the stack at 5000 K, held it at 3200 K for 4.5 ps, cooled it to 1400 K in 9 ps and then to 100 K, and relaxed it. r²SCAN in VASP at 420 eV (PAW, Γ point, dipole correction) then relaxed it for up to 12 steps, towards 0.12 eV/Å. Atoms tagged 0 stayed where the potentials put them, and those tagged 2 moved as one body. A threshold shift is the vacuum step of a blank, which is the same stack with a layer of HfO₂, less this stack's. The learned potential is poor for open 4f shells, so it melted Lu in place of Yb, and only the DFT relaxation tells the two apart. There Yb is trivalent, with its 4f electrons held in the core, so their levels are left out of the gap. Our DFT code has no PAW file of Eu, Gd or Yb with 4f in the core, so VASP calculated these cells. The undoped ones are our DFT code's.", "check_against_measurements": "This method missed its check: for six elements, differences between mean shifts were 0.32 V off, where 0.25 was allowed and predicting no change gives 0.44. That supports a large change's direction, and not its size. The other quantities are unchecked. Measured with Ti alone, in other stacks: about +0.25 V for 1 nm of its oxide (Maeng et al., Applied Physics Letters 96, 082905, 2010). No measured shift was compared for Yb.", "limits": "There is no silicon channel, gate metal or fixed charge, and the layer was put at the interface by hand. The potentials have no explicit long-range electrostatics. PET-MAD's energies favour large dipoles more than r²SCAN's do, so it probably exaggerates differences between layers. The slab's free faces can set its gap. The melt's height is fixed by an assumed volume for each oxide, which the added thickness mostly repeats.", "note": "This is one small glass. Its step scatters from glass to glass by 0.6 to 1.2 V, depending on the layer, so only the mean of many is a prediction. A state's shares are of its weight inside VASP's PAW spheres, and another division would give other shares.", "zero_of_the_shifts": "The blank only adds HfO₂ to HfO₂, which should shift nothing, yet its vacuum step lies 0.26 ± 0.05 V from that of the stack with no layer, for an unknown cause. So the zero of these shifts is unsure by about that much, and those from the blank were mostly more negative than the measured ones. This layer's mean shift is negative from the blank and positive from the stack with no layer, so the calculation doesn't show which way it moves a threshold.", "threshold_shift_of_all_cells_V": {"mean": -0.087, "standard_error": 0.07, "cells": 126, "mean_from_the_stack_with_no_layer": 0.182}, "r2SCAN": {"vacuum_step_hafnia_less_silica_eV": -0.785, "slab_gap_eV": 2.735, "highest_filled_state_shares": {"O": 0.94, "Si": 0.0, "Hf": 0.06, "Ti": 0.0, "Yb": 0.0}, "lowest_empty_state_shares": {"O": 0.1, "Si": 0.0, "Hf": 0.02, "Ti": 0.87, "Yb": 0.01}, "threshold_shift_V": -0.895, "largest_force_left_eV_per_angstrom": 0.28, "dopants": {"Ti": {"effective_coordination_number": 4.39, "oxygen_bond_angstrom": 1.88, "share_of_its_oxygens_on_Si": 0.43, "share_of_its_oxygens_on_Hf": 0.48}, "Yb": {"effective_coordination_number": 4.87, "oxygen_bond_angstrom": 2.212, "share_of_its_oxygens_on_Si": 0.6, "share_of_its_oxygens_on_Hf": 0.2}}, "Si_O_Si_bridges": 40, "oxygens_on_one_Si": 16, "O_O_bonds": 0}, "structure_from_the_learned_potentials": {"cell_angstrom": [10.5, 10.5, 29.0], "elements": "O O Si O O Si O Si Si O O O Si O O O O O O O O O O Si O O O O O Si Si O Si Si O O O O Si O O O O Si Si O Si Si Si O O Si Si O Si O O O Si O O O Si O Si O O Si O O O Si O O Hf O O O Hf O Hf O O O O O O Hf O O Hf O O O O O Hf O Hf O Hf O Hf O Hf Hf O Hf Hf Hf O Hf O O Hf O O Hf O Hf O Hf O O O O O O O O Hf Hf O Hf O O O O Hf O Hf O O O Ti O O O Ti O O O O Ti O O O O Ti O Yb Ti O O O Ti Yb", "tags": "10111001000001111011110001100110010111100010001010000010110100100001101012122121121112211211112112221122221222212121212211221221111211122221121211111111111111111111111", "positions_angstrom": [[6.921, 7.798, 11.528], [4.267, 9.809, 8.761], [1.342, 10.296, 13.898], [9.811, 2.704, 13.39], [0.529, 9.639, 15.123], [1.011, 0.326, 6.714], [6.202, 9.382, 6.841], [4.638, 1.132, 10.979], [4.406, 6.244, 7.183], [1.91, 1.123, 5.612], [3.037, 5.492, 7.573], [6.726, 3.792, 5.153], [10.164, 8.204, 6.601], [1.068, 6.372, 10.031], [0.355, 10.445, 12.606], [1.113, 4.004, 14.607], [7.954, 2.33, 11.67], [7.624, 4.59, 7.571], [2.387, 9.308, 10.51], [4.64, 10.123, 11.653], [3.238, 5.343, 11.118], [3.288, 1.201, 10.033], [8.337, 10.475, 7.831], [10.288, 6.881, 9.143], [7.386, 8.302, 8.88], [1.856, 3.974, 9.327], [8.634, 9.627, 10.792], [5.408, 3.419, 7.435], [9.9, 5.67, 8.137], [3.339, 9.154, 11.833], [5.353, 9.942, 15.932], [10.489, 1.35, 7.419], [3.357, 1.663, 6.139], [1.727, 4.984, 10.592], [8.288, 2.269, 6.5], [0.914, 4.292, 11.841], [2.706, 6.065, 13.569], [5.254, 5.769, 13.037], [7.946, 8.172, 10.384], [9.252, 4.658, 5.649], [2.946, 2.609, 7.42], [0.332, 9.541, 5.988], [8.78, 8.481, 13.58], [2.288, 4.052, 7.749], [7.985, 3.82, 6.181], [8.599, 2.178, 9.135], [7.339, 2.377, 10.201], [4.647, 9.438, 7.22], [2.833, 10.314, 9.281], [0.233, 6.815, 5.966], [1.908, 10.267, 7.938], [6.268, 4.406, 8.424], [8.918, 1.454, 7.738], [4.84, 5.424, 5.817], [0.134, 4.1, 13.274], [10.433, 8.205, 8.215], [8.787, 5.521, 16.218], [6.622, 3.814, 9.87], [7.622, 9.087, 7.495], [9.161, 7.1, 10.277], [4.16, 0.255, 6.367], [5.475, 5.844, 8.391], [8.241, 2.277, 13.274], [4.175, 7.852, 6.973], [10.364, 5.351, 6.605], [8.543, 8.26, 6.442], [1.026, 4.237, 6.748], [3.794, 6.118, 12.416], [4.059, 7.72, 12.07], [4.233, 2.712, 5.223], [6.05, 1.35, 10.19], [5.255, 3.833, 5.838], [2.635, 0.739, 19.7], [6.671, 0.794, 23.786], [6.924, 2.947, 19.732], [6.674, 4.294, 23.796], [1.42, 0.792, 23.787], [3.123, 3.134, 19.063], [2.716, 9.534, 23.418], [4.236, 6.196, 18.748], [4.251, 4.457, 17.853], [9.442, 2.542, 22.027], [5.511, 10.477, 17.487], [8.385, 2.026, 18.913], [5.532, 2.82, 18.112], [9.113, 7.794, 23.839], [6.72, 6.04, 21.835], [1.638, 2.474, 16.178], [0.19, 6.486, 17.907], [6.716, 9.544, 21.829], [2.263, 5.656, 15.419], [8.875, 0.459, 16.436], [7.969, 4.644, 19.861], [0.539, 2.082, 17.784], [6.72, 2.55, 21.833], [2.335, 4.188, 16.888], [4.169, 1.335, 18.511], [1.468, 6.038, 21.835], [2.718, 2.538, 23.421], [6.672, 7.795, 23.788], [6.342, 9.476, 19.3], [4.088, 3.302, 14.741], [7.968, 9.54, 23.413], [4.188, 9.536, 22.027], [0.054, 0.792, 22.313], [7.969, 2.54, 23.417], [2.391, 7.29, 16.677], [7.968, 6.041, 23.42], [2.717, 6.036, 23.422], [0.053, 7.791, 22.314], [3.862, 7.788, 23.845], [0.508, 8.034, 16.715], [3.866, 4.286, 23.847], [0.19, 0.734, 20.144], [5.302, 7.788, 22.317], [0.237, 7.794, 20.232], [4.191, 6.038, 22.034], [9.484, 0.545, 18.388], [1.42, 7.788, 23.79], [0.057, 4.291, 22.317], [8.93, 8.127, 16.229], [1.625, 9.461, 19.738], [9.113, 0.788, 23.838], [9.44, 9.542, 22.022], [6.381, 5.255, 17.541], [3.861, 0.783, 23.84], [1.471, 2.548, 21.834], [7.055, 6.586, 14.879], [0.273, 4.24, 20.109], [8.2, 9.699, 19.054], [9.856, 6.039, 19.565], [5.307, 4.29, 22.321], [5.392, 4.347, 20.19], [1.334, 2.528, 19.694], [8.126, 6.851, 18.765], [4.193, 2.54, 22.034], [1.466, 9.539, 21.831], [9.116, 4.289, 23.841], [5.302, 0.788, 22.315], [5.7, 7.85, 20.284], [6.349, 6.053, 19.645], [1.424, 4.291, 23.795], [0.559, 9.58, 18.046], [9.441, 6.041, 22.031], [3.9, 1.766, 14.001], [4.281, 5.59, 16.069], [4.356, 8.692, 15.868], [7.196, 3.104, 14.127], [7.447, 6.629, 17.016], [6.042, 7.901, 17.735], [4.403, 2.103, 12.25], [0.461, 6.751, 15.091], [8.314, 0.619, 13.602], [4.051, 7.687, 17.536], [3.312, 8.801, 18.761], [5.581, 0.786, 20.028], [3.151, 1.449, 16.792], [2.61, 9.503, 13.236], [9.134, 6.457, 14.751], [4.945, 0.577, 14.836], [6.16, 7.822, 13.41], [8.556, 9.708, 15.279], [6.735, 9.393, 15.188], [1.995, 1.269, 14.333], [9.519, 5.281, 13.414], [9.169, 9.872, 12.475], [5.883, 4.647, 14.754]]}, "structure_after_r2SCAN": {"cell_angstrom": [10.5, 10.5, 29.0], "elements": "O O Si O O Si O Si Si O O O Si O O O O O O O O O O Si O O O O O Si Si O Si Si O O O O Si O O O O Si Si O Si Si Si O O Si Si O Si O O O Si O O O Si O Si O O Si O O O Si O O Hf O O O Hf O Hf O O O O O O Hf O O Hf O O O O O Hf O Hf O Hf O Hf O Hf Hf O Hf Hf Hf O Hf O O Hf O O Hf O Hf O Hf O O O O O O O O Hf Hf O Hf O O O O Hf O Hf O O O Ti O O O Ti O O O O Ti O O O O Ti O Yb Ti O O O Ti Yb", "tags": "10111001000001111011110001100110010111100010001010000010110100100001101012122121121112211211112112221122221222212121212211221221111211122221121211111111111111111111111", "positions_angstrom": [[7.023, 8.142, 11.588], [4.267, 9.809, 8.761], [1.419, 10.696, 13.696], [9.877, 3.02, 13.358], [0.552, 10.116, 14.928], [1.011, 0.326, 6.714], [6.202, 9.382, 6.841], [4.67, 1.276, 10.919], [4.406, 6.244, 7.183], [1.91, 1.123, 5.612], [3.037, 5.492, 7.573], [6.726, 3.792, 5.153], [10.164, 8.204, 6.601], [1.126, 6.438, 9.965], [0.493, 10.876, 12.367], [1.186, 4.38, 14.502], [8.029, 2.539, 11.622], [7.624, 4.59, 7.571], [2.363, 9.451, 10.508], [4.618, 10.318, 11.686], [3.372, 5.478, 10.984], [3.348, 1.294, 9.935], [8.337, 10.475, 7.831], [10.288, 6.881, 9.143], [7.386, 8.302, 8.88], [1.899, 3.996, 9.325], [8.816, 9.733, 10.578], [5.408, 3.419, 7.435], [9.9, 5.67, 8.137], [3.329, 9.324, 11.812], [5.593, 10.3, 15.638], [10.489, 1.35, 7.419], [3.357, 1.663, 6.139], [1.846, 5.084, 10.525], [8.288, 2.269, 6.5], [1.058, 4.408, 11.774], [2.753, 6.263, 13.381], [5.347, 6.033, 12.956], [8.023, 8.291, 10.368], [9.252, 4.658, 5.649], [2.946, 2.609, 7.42], [0.332, 9.541, 5.988], [9.158, 8.809, 13.375], [2.288, 4.052, 7.749], [7.985, 3.82, 6.181], [8.599, 2.178, 9.135], [7.368, 2.442, 10.189], [4.647, 9.438, 7.22], [2.851, 10.386, 9.255], [0.233, 6.815, 5.966], [1.908, 10.267, 7.938], [6.268, 4.406, 8.424], [8.918, 1.454, 7.738], [4.84, 5.424, 5.817], [0.226, 4.386, 13.168], [10.433, 8.205, 8.215], [8.963, 5.921, 15.908], [6.607, 3.852, 9.872], [7.622, 9.087, 7.495], [9.165, 7.127, 10.28], [4.16, 0.255, 6.367], [5.475, 5.844, 8.391], [8.332, 2.545, 13.215], [4.175, 7.852, 6.973], [10.364, 5.351, 6.605], [8.543, 8.26, 6.442], [1.026, 4.237, 6.748], [3.898, 6.285, 12.284], [4.084, 7.903, 11.948], [4.233, 2.712, 5.223], [6.126, 1.372, 10.185], [5.255, 3.833, 5.838], [2.783, 1.191, 19.343], [6.828, 1.284, 23.422], [7.075, 3.429, 19.38], [6.831, 4.783, 23.432], [1.577, 1.282, 23.423], [3.309, 3.545, 18.796], [2.872, 10.024, 23.054], [4.382, 6.688, 18.464], [4.403, 4.889, 17.673], [9.598, 3.032, 21.663], [5.647, 10.84, 17.191], [8.518, 2.461, 18.617], [5.667, 3.25, 17.755], [9.269, 8.284, 23.475], [6.876, 6.53, 21.47], [1.777, 2.898, 15.935], [0.419, 6.858, 17.594], [6.873, 10.034, 21.465], [2.382, 6.056, 15.261], [9.015, 0.945, 16.184], [8.125, 5.098, 19.542], [0.68, 2.514, 17.507], [6.877, 3.04, 21.468], [2.509, 4.582, 16.675], [4.326, 1.755, 18.176], [1.625, 6.528, 21.47], [2.875, 3.028, 23.056], [6.829, 8.285, 23.424], [6.509, 9.945, 19.02], [4.267, 3.711, 14.563], [8.124, 10.03, 23.049], [4.345, 10.026, 21.663], [0.211, 1.282, 21.949], [8.125, 3.03, 23.053], [2.553, 7.806, 16.32], [8.125, 6.53, 23.055], [2.873, 6.525, 23.058], [0.21, 8.28, 21.949], [4.018, 8.278, 23.48], [0.662, 8.453, 16.471], [4.023, 4.776, 23.482], [0.35, 1.215, 19.821], [5.459, 8.278, 21.952], [0.408, 8.264, 19.877], [4.347, 6.528, 21.67], [9.638, 0.996, 18.114], [1.576, 8.277, 23.425], [0.214, 4.781, 21.953], [9.108, 8.521, 16.012], [1.809, 9.921, 19.398], [9.269, 1.278, 23.474], [9.596, 10.032, 21.657], [6.554, 5.673, 17.227], [4.017, 1.272, 23.476], [1.627, 3.038, 21.469], [7.192, 6.995, 14.664], [0.444, 4.701, 19.77], [8.358, 10.138, 18.737], [10.048, 6.487, 19.257], [5.464, 4.78, 21.957], [5.535, 4.84, 19.793], [1.498, 2.985, 19.379], [8.326, 7.289, 18.466], [4.35, 3.03, 21.669], [1.623, 10.029, 21.466], [9.273, 4.779, 23.476], [5.459, 1.278, 21.95], [5.86, 8.321, 19.947], [6.532, 6.55, 19.292], [1.58, 4.78, 23.431], [0.709, 10.029, 17.742], [9.597, 6.531, 21.666], [4.039, 2.144, 13.862], [4.394, 6.048, 15.869], [4.678, 8.982, 15.421], [7.287, 3.378, 14.061], [7.675, 7.061, 16.69], [6.225, 8.298, 17.467], [4.468, 2.384, 12.075], [0.612, 7.178, 14.825], [8.46, 0.887, 13.446], [4.239, 8.083, 17.207], [3.471, 9.261, 18.401], [5.73, 1.261, 19.692], [3.311, 1.848, 16.463], [2.579, 9.661, 13.201], [9.326, 6.897, 14.413], [5.166, 0.954, 14.585], [6.026, 8.183, 13.376], [8.82, 10.141, 15.059], [6.992, 9.772, 14.959], [2.129, 1.638, 14.099], [9.669, 5.622, 13.162], [9.331, 10.176, 12.236], [6.075, 5.002, 14.706]]}, "run_times": ["melt and quench of 2 cells with the learned potential PET-MAD, 64 runs (167 atoms): 2,597 to 5,814 s each on 4 vCPUs (AMD EPYC, Intel Xeon).", "r²SCAN relaxation in VASP, 128 runs (167 atoms): 1,083 to 16,173 s each on 16 vCPUs (AMD EPYC, Intel Xeon).", "HSE06 single point in VASP, 4 runs (167 atoms): 1,856 to 2,210 s each on 16 vCPUs (AMD EPYC, Intel Xeon)."]}